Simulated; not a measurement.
{"formula": "Hf6CoRh5", "space_group": "Cmmm", "property": "magnetic ground state among collinear orders", "method": {"name": "r²SCAN", "program": "dft", "known_error": "On metals of V to Ni other than oxides and halides in our tests, it told rightly whether a magnet has a net moment or is an antiferromagnet in 82 of 96, made strong magnets' net moments 14% too large on average, and gave moments to 13 of 22 that have no magnetic order. Its competing phases and elements may have used any of our builds. Put on one zero, their energies agreed within 0.13 meV per atom in nine of ten, but about one magnetic run in fifty ended in another state."}, "notes": ["The moments are spins alone, and a site's is that within a sphere whose radius is about 0.4 of its atom's shortest bond.", "A label such as Hf1 counts that element's sites, in the structure's order.", "The values with spin–orbit coupling rest on a further run, with no atom moved and the spins started along c. All the others leave it out.", "r²SCAN puts the magnetic metals Cr, Fe and Co too low in energy beside many of their compounds, so one that has been made can seem unstable, most of all where that element is among its competing phases.", "Plain r²SCAN's moments in the antiferromagnetic metals that we tested were about right where the measured ones are large, but 1 to 2 μB too high where those are about 2 μB or less. Plain r²SCAN also gives moments, small or large, to many metals that have no magnetic order."], "caution": "Some of these results are doubtful; see the notes after them.", "structure": {"cell": {"a": 4.55, "b": 13.686, "c": 6.573}, "sites": [["Hf", "4k", 0, 0, 0.2465], ["Hf", "8n", 0, 0.3352, 0.2492], ["Co", "2b", 0.5, 0, 0], ["Rh", "2c", 0.5, 0, 0.5], ["Rh", "4i", 0, 0.1677, 0], ["Rh", "4j", 0, 0.1679, 0.5]], "relaxed_in": "r²SCAN", "starting_structure": "a calculated one from the Alexandria database"}, "values": {"magnetic_order": "antiferromagnetic", "kind_of_order_is_decided_in_this_method": true, "net_moment_μB_per_formula_unit": 0.0, "site_moments_μB": {"Hf1": [0.03, -0.03], "Co": [1.63, -1.63], "Rh2": [0.1, -0.1]}, "with_spin_orbit": {"sizes_of_spin_moments_μB": {"Co": 1.63}}, "without_it_on_the_same_k_points": {"sizes_of_spin_moments_μB": {"Co": 1.63}}, "list_of_orders": [{"order": "the ground state's order (spins opposed in none of the Co–Co pairs at 4.58 Å, all at 6.50 Å and all at 7.25 Å)", "energy_meV_per_magnetic_atom": -33}, {"order": "spins opposed in none of the Co–Co pairs at 4.58 Å, none at 6.50 Å and all at 7.25 Å", "energy_meV_per_magnetic_atom": -29}, {"order": "spins opposed in all of the Co–Co pairs at 4.58 Å, all at 6.50 Å and half at 7.25 Å", "energy_meV_per_magnetic_atom": -10.9}, {"order": "spins opposed in all of the Co–Co pairs at 4.58 Å, none at 6.50 Å and half at 7.25 Å", "energy_meV_per_magnetic_atom": -1.2}, {"order": "parallel spins", "energy_meV_per_magnetic_atom": 0}]}, "ground_state": {"method": "r²SCAN", "program": "dft", "energy_above_hull_meV_per_atom": 59}, "notes_on_the_results": {"notes": ["By their coarse meshes of k-points, the list's energies can be several meV off.", "Spins are parallel out to 4.55 Å, and opposed in all of the Co–Co pairs at 6.57 Å and in all at 7.21 Å.", "This is the lowest state found from seven collinear starts. The list's distances and energies, per Co, are from rougher runs with fewer k-points, on the structure relaxed from parallel spins. With the two compared states relaxed and with the full k-points, this state lies 43 meV per Co below parallel spins. The list leaves out further states, from +1.5 up."]}}